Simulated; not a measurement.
{"formula": "LiPtBe4", "space_group": "F-43m", "property": "relaxed structure and formation energy", "method": {"name": "r²SCAN", "program": "dft", "known_error": "On alloys and other crystals with few anions or none in our tests, it missed measured formation enthalpies by 0.05 eV per atom and volumes by 1.5% on average. Its competing phases and elements may have used any of our builds. Put on one zero, their energies agreed within 0.13 meV per atom in nine of ten, but about one magnetic run in fifty ended in another state."}, "notes": ["A learned potential took the relaxation's first steps, and DFT finished it. No distortion of lower symmetry was looked for, except any that an order of spins or orbitals brings, so the crystal may be unstable against one.", "The values with spin–orbit coupling rest on a further run, with no atom moved. All the others leave it out.", "The hull is built from a list of measured and predicted phases of these elements, in the same method. Most of those were relaxed by a learned potential and then loosely by DFT, which in a few left the potential's cell as it was.", "In our tests the cohesive energies of 22 transition metals missed by 0.4 eV per atom on average, and a compound carries its elements' errors in proportion.", "The states at the Fermi level are averaged over about 0.1 eV.", "The formation energy is relative to bcc Li, fcc Pt and hcp Be.", "Our list of phases has no other structure of this formula, so none was compared."], "values": {"formation_energy_eV_per_atom": -0.45, "energy_above_hull_meV_per_atom": 0, "cohesive_energy_eV_per_atom": 4.19, "band_gap_eV": 0.0, "states_at_fermi_level_per_eV_per_atom": 0.29, "unenhanced_sommerfeld_coefficient_mJ_per_K2_per_mol_of_atoms": 0.69, "density_g_per_cm3": 6.99, "volume_Å3_per_atom": 9.42, "magnetic_order": "none", "formation_energy_with_spin_orbit_eV_per_atom": -0.449, "band_gap_with_spin_orbit_eV": 0.0, "states_at_fermi_level_with_spin_orbit_per_eV_per_atom": 0.3, "dimensions_of_bonding": 3, "is_polar": false, "nearest_neighbours_Å": {"Be–Be": 2.15, "Li–Be": 2.53, "Pt–Be": 2.53}, "neighbours": {"Li": "12 Be at 2.53 Å and 4 Pt at 2.64 Å", "Pt": "12 Be at 2.53 Å and 4 Li at 2.64 Å", "Be": "6 Be (3 at 2.15 and 3 at 2.16 Å), 3 Pt at 2.53 Å and 3 Li at 2.53 Å [icosahedron]"}, "lowest_mixture_of_other_formulas": [{"formula": "PtBe5", "space_group": "F-43m", "share_of_atoms": 0.794, "formation_energy_eV_per_atom": -0.484, "structure_is_from": "the Materials Project"}, {"formula": "Li11Pt2", "space_group": "I-43m", "share_of_atoms": 0.191, "formation_energy_eV_per_atom": -0.292, "structure_is_by_analogy": true}, {"formula": "LiPtBe", "space_group": "Cmcm", "share_of_atoms": 0.015, "formation_energy_eV_per_atom": -0.649, "structure_is_from": "OQMD"}], "energy_above_that_mixture_meV_per_atom": 0}, "structure": {"cell": {"a": 6.093}, "sites": [["Li", "4a", 0, 0, 0], ["Pt", "4c", 0.25, 0.25, 0.25], ["Be", "16e", 0.6246, 0.6246, 0.6246]], "relaxed_in": "r²SCAN", "before_relaxation": {"source": "a calculated one from the Alexandria database", "space_group": "F-43m", "cell": {"a": 6.115}, "sites": [["Li", "4a", 0, 0, 0], ["Pt", "4c", 0.25, 0.25, 0.25], ["Be", "16e", 0.6247, 0.6247, 0.6247]]}}, "notes_on_the_results": {"notes": ["The relaxed crystal is itself among the listed phases, one from Alexandria.", "No moments survive from a start with parallel spins."]}, "run_times": {"relaxation_and_ground_state": ["The learned potential PET-MAD, first guess at the structure, which DFT may not use (6 atoms): 9 s on 4 vCPUs (AMD EPYC).", "r²SCAN single point, 4 runs (6 atoms): from 3 s (6×6×6 k-mesh, spin-polarised) to 3 s (8×8×8 k-mesh, light settings) on 4 vCPUs, summing to 12 s.", "r²SCAN relaxation (6 atoms, 9×9×9 k-mesh, 4 steps): 3 s on 4 vCPUs (AMD EPYC).", "r²SCAN single point with band energies (6 atoms, 9×9×9 k-mesh, bands at 132 k-points): 7 s on 4 vCPUs (Intel Xeon).", "r²SCAN single point with density of states (6 atoms, 7×7×7 k-mesh, 14×14×14 k-mesh for the density of states): 4 s on 4 vCPUs (AMD EPYC).", "r²SCAN+SOC single point with density of states (6 atoms, 7×7×7 k-mesh, 14×14×14 k-mesh for the density of states): 4 s on 16 vCPUs (AMD EPYC).", "Together these used 3.4 vCPU-minutes."]}}